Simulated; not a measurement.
{"material": "amorphous SiO₂/largely crystalline HfO₂ with an oxide layer of 75% Mg and 25% B", "family": "dipole layers between amorphous silica and largely crystalline hafnia", "design": {"dopant": "Mg", "codopant": "B", "share": 25}, "added_cations_1e14_per_cm2": {"B": 1.81, "Mg": 5.44}, "method": "Learned potentials made this structure. NEP89 quenched the two films, and PET-MAD relaxed them, and then, with every mass set to 25 u, melted the middle of the stack at 5000 K, held it at 3200 K for 4.5 ps, cooled it to 1400 K in 9 ps and then to 100 K, and relaxed it. r²SCAN at 500 eV (PAW, Γ point, dipole correction) then relaxed it for up to 12 steps, towards 0.12 eV/Å. Atoms tagged 0 stayed where the potentials put them, and those tagged 2 moved as one body. The undoped stacks' and crystalline oxides' values were calculated beforehand in the DFT code, with the same PAW files. A threshold shift is the vacuum step of a blank, which is the same stack with a layer of HfO₂, less this stack's.", "check_against_measurements": "This method missed its check: for six elements, differences between mean shifts were 0.32 V off, where 0.25 was allowed and predicting no change gives 0.44. That supports a large change's direction, and not its size. The other quantities are unchecked.", "limits": "There is no silicon channel, gate metal or fixed charge, and the layer was put at the interface by hand. The potentials have no explicit long-range electrostatics. PET-MAD's energies favour large dipoles more than r²SCAN's do, so it probably exaggerates differences between layers. The slab's free faces can set its gap. The melt's height is fixed by an assumed volume for each oxide, which the added thickness mostly repeats.", "note": "This is one small glass. Its step scatters from glass to glass by 0.6 to 1.2 V, depending on the layer, so only the mean of many is a prediction. A state's shares are as the DFT code divides it among the atoms, and another division would give other shares.", "zero_of_the_shifts": "The blank only adds HfO₂ to HfO₂, which should shift nothing, yet its vacuum step lies 0.26 ± 0.05 V from that of the stack with no layer, for an unknown cause. So the zero of these shifts is unsure by about that much, and those from the blank were mostly more negative than the measured ones. This layer's mean shift is negative from the blank and positive from the stack with no layer, so the calculation doesn't show which way it moves a threshold.", "threshold_shift_of_all_cells_V": {"mean": -0.248, "standard_error": 0.075, "cells": 127, "mean_from_the_stack_with_no_layer": 0.017}, "r2SCAN": {"vacuum_step_hafnia_less_silica_eV": -1.915, "slab_gap_eV": 3.91, "highest_filled_state_shares": {"O": 0.95, "Si": 0.04, "Hf": 0.0, "Mg": 0.01, "B": 0.0}, "lowest_empty_state_shares": {"O": 0.39, "Si": 0.0, "Hf": 0.61, "Mg": 0.0, "B": 0.0}, "threshold_shift_V": 0.255, "largest_force_left_eV_per_angstrom": 0.092, "dopants": {"B": {"effective_coordination_number": 2.87, "oxygen_bond_angstrom": 1.368, "share_of_its_oxygens_on_Si": 0.17, "share_of_its_oxygens_on_Hf": 0.5}, "Mg": {"effective_coordination_number": 4.37, "oxygen_bond_angstrom": 2.02, "share_of_its_oxygens_on_Si": 0.38, "share_of_its_oxygens_on_Hf": 0.62}}, "Si_O_Si_bridges": 43, "oxygens_on_one_Si": 10, "O_O_bonds": 0}, "structure_from_the_learned_potentials": {"cell_angstrom": [10.5, 10.5, 28.0], "elements": "O O O O O O Si O O O O Si O Si O O O O O O Si Si O O O Si O O Si Si O O Si O O O Si Si O O O Si O Si O Si O O O O O Si Si Si O O Si Si O Si O Si O Si O O O Si O O O Si O Hf Hf O O Hf O Hf Hf O O Hf O O Hf O O O O O Hf Hf Hf O O O O O O Hf O Hf O O O Hf O Hf O Hf Hf Hf O O Hf O O O O O O Hf O O O O O O O O Hf O O O Hf Hf O O Hf Hf O O Mg O O B O O Mg O Mg O B O Mg Mg Mg O O", "tags": "01110010100100101010101110010100001011001011010001100111001001001101110112221122112222222111111122212222122211122111112121111222112112212122211111111111111111111", "positions_angstrom": [[5.513, 0.102, 5.456], [9.49, 0.664, 9.73], [10.288, 6.142, 12.024], [6.144, 7.304, 10.327], [1.048, 9.253, 6.219], [4.401, 6.578, 8.344], [4.324, 3.674, 9.564], [0.268, 1.223, 5.415], [3.427, 0.792, 13.064], [9.171, 1.807, 7.401], [7.974, 6.078, 5.287], [6.22, 8.889, 14.385], [6.774, 4.021, 6.265], [9.333, 6.546, 8.028], [8.381, 0.457, 12.049], [2.059, 8.61, 8.533], [9.695, 8.55, 11.054], [5.366, 3.629, 8.347], [9.244, 6.442, 9.627], [2.837, 3.448, 8.906], [5.027, 7.754, 9.274], [8.251, 4.642, 6.065], [4.216, 4.982, 10.565], [7.886, 6.883, 12.042], [0.84, 2.014, 15.945], [6.03, 10.327, 8.47], [4.247, 4.987, 6.302], [6.712, 0.07, 9.918], [10.263, 1.562, 8.553], [2.351, 8.602, 10.122], [8.074, 7.434, 7.474], [4.642, 2.486, 6.048], [9.298, 1.867, 5.781], [9.106, 3.44, 5.343], [7.62, 2.404, 10.44], [2.879, 0.58, 5.955], [6.362, 2.79, 11.371], [1.332, 6.015, 11.611], [4.71, 0.629, 7.929], [7.489, 8.835, 5.36], [0.811, 0.572, 12.997], [4.408, 0.924, 6.339], [1.727, 7.212, 10.603], [2.178, 0.717, 12.081], [7.22, 0.104, 7.416], [5.016, 4.996, 11.994], [5.75, 8.758, 8.233], [9.016, 5.047, 7.454], [2.831, 7.26, 6.399], [2.043, 2.014, 11.088], [1.902, 9.914, 11.025], [1.318, 0.357, 6.335], [1.547, 7.996, 7.126], [1.658, 3.23, 10.066], [4.304, 4.269, 13.246], [1.502, 4.567, 10.922], [7.268, 7.373, 6.04], [4.265, 6.544, 6.722], [6.068, 8.758, 12.757], [5.257, 3.793, 6.734], [1.049, 0.831, 7.872], [6.387, 7.416, 11.918], [5.643, 7.14, 6.08], [7.098, 10.354, 5.804], [4.917, 2.544, 10.59], [3.964, 8.558, 10.201], [0.276, 7.023, 7.408], [8.027, 0.839, 10.536], [5.234, 6.469, 12.617], [0.291, 2.891, 9.286], [8.124, 0.929, 5.143], [9.25, 7.056, 11.154], [5.722, 1.666, 18.176], [0.437, 1.817, 22.427], [0.437, 7.072, 22.425], [5.69, 2.97, 22.848], [7.129, 2.69, 15.411], [5.516, 2.996, 16.744], [9.191, 8.222, 22.849], [9.188, 9.657, 21.321], [0.374, 0.765, 18.665], [4.236, 2.092, 15.549], [2.182, 8.22, 22.851], [7.437, 7.074, 22.43], [7.437, 0.568, 20.84], [3.936, 0.568, 20.838], [2.187, 4.406, 21.328], [5.688, 8.221, 22.857], [9.188, 5.78, 22.798], [5.673, 4.499, 19.22], [6.054, 6.873, 18.339], [2.265, 6.245, 12.892], [5.558, 8.579, 17.463], [3.21, 5.776, 14.473], [7.553, 0.465, 18.688], [8.932, 6.607, 17.755], [7.441, 3.294, 21.033], [3.937, 5.819, 20.843], [0.44, 5.811, 20.845], [9.215, 4.584, 19.284], [0.439, 3.285, 21.036], [3.937, 7.07, 22.429], [5.684, 0.53, 22.795], [2.186, 9.655, 21.32], [9.268, 9.796, 19.235], [0.437, 8.535, 21.027], [2.19, 5.778, 22.799], [5.689, 4.41, 21.324], [2.412, 7.01, 15.758], [3.801, 0.633, 18.734], [4.002, 4.429, 17.043], [5.687, 9.658, 21.326], [9.191, 4.408, 21.327], [7.494, 5.476, 18.637], [5.578, 9.828, 19.208], [6.467, 4.384, 11.639], [1.943, 3.486, 16.699], [3.966, 9.976, 17.092], [2.185, 2.967, 22.856], [7.108, 4.406, 16.928], [3.938, 3.293, 21.039], [0.519, 4.831, 16.969], [2.21, 4.909, 19.1], [4.089, 5.711, 18.682], [5.981, 10.447, 14.7], [9.186, 0.527, 22.793], [3.938, 8.542, 21.04], [0.437, 0.561, 20.842], [2.236, 4.217, 14.919], [3.699, 7.572, 18.039], [7.436, 5.82, 20.845], [2.198, 9.944, 19.174], [0.571, 0.299, 15.099], [9.188, 2.969, 22.853], [5.685, 5.779, 22.798], [0.426, 10.036, 17.103], [7.438, 1.824, 22.423], [2.194, 8.547, 16.99], [7.436, 8.542, 21.039], [2.186, 0.525, 22.792], [3.936, 1.82, 22.424], [0.311, 5.789, 18.699], [0.795, 7.607, 18.117], [2.205, 9.737, 15.23], [7.472, 1.015, 13.862], [6.219, 2.033, 12.763], [7.708, 8.289, 14.665], [7.787, 3.889, 15.737], [9.848, 8.089, 15.56], [5.257, 8.083, 15.433], [3.98, 0.13, 15.087], [9.105, 10.231, 14.734], [9.473, 8.547, 17.607], [8.732, 4.551, 15.145], [8.899, 8.867, 14.969], [2.243, 1.934, 18.285], [4.465, 2.365, 13.573], [9.673, 6.063, 15.842], [10.152, 10.197, 11.657], [7.422, 9.474, 17.362], [9.115, 1.649, 18.311]]}, "structure_after_r2SCAN": {"cell_angstrom": [10.5, 10.5, 28.0], "elements": "O O O O O O Si O O O O Si O Si O O O O O O Si Si O O O Si O O Si Si O O Si O O O Si Si O O O Si O Si O Si O O O O O Si Si Si O O Si Si O Si O Si O Si O O O Si O O O Si O Hf Hf O O Hf O Hf Hf O O Hf O O Hf O O O O O Hf Hf Hf O O O O O O Hf O Hf O O O Hf O Hf O Hf Hf Hf O O Hf O O O O O O Hf O O O O O O O O Hf O O O Hf Hf O O Hf Hf O O Mg O O B O O Mg O Mg O B O Mg Mg Mg O O", "tags": "01110010100100101010101110010100001011001011010001100111001001001101110112221122112222222111111122212222122211122111112121111222112112212122211111111111111111111", "positions_angstrom": [[5.513, 0.102, 5.456], [9.52, 0.601, 9.688], [10.404, 6.096, 12.049], [6.242, 7.201, 10.209], [1.048, 9.253, 6.219], [4.401, 6.578, 8.344], [4.326, 3.643, 9.554], [0.268, 1.223, 5.415], [3.506, 0.682, 12.956], [9.171, 1.807, 7.401], [7.974, 6.078, 5.287], [6.354, 8.709, 14.188], [6.774, 4.021, 6.265], [9.333, 6.546, 8.028], [8.442, 0.403, 11.99], [2.059, 8.61, 8.533], [9.79, 8.484, 11.075], [5.366, 3.629, 8.347], [9.332, 6.401, 9.62], [2.837, 3.448, 8.906], [5.074, 7.724, 9.257], [8.251, 4.642, 6.065], [4.254, 4.936, 10.568], [7.981, 6.752, 11.957], [0.943, 1.69, 16.046], [6.03, 10.327, 8.47], [4.247, 4.987, 6.302], [6.724, 0.006, 9.919], [10.263, 1.562, 8.553], [2.405, 8.505, 10.103], [8.074, 7.434, 7.474], [4.642, 2.486, 6.048], [9.298, 1.867, 5.781], [9.106, 3.44, 5.343], [7.65, 2.327, 10.345], [2.879, 0.58, 5.955], [6.393, 2.701, 11.282], [1.444, 5.919, 11.623], [4.71, 0.629, 7.929], [7.489, 8.835, 5.36], [0.889, 0.553, 12.913], [4.408, 0.924, 6.339], [1.828, 7.092, 10.581], [2.247, 0.629, 11.984], [7.22, 0.104, 7.416], [5.132, 4.932, 11.942], [5.75, 8.758, 8.233], [9.016, 5.047, 7.454], [2.831, 7.26, 6.399], [2.099, 1.902, 10.979], [1.94, 9.805, 11.004], [1.318, 0.357, 6.335], [1.547, 7.996, 7.126], [1.675, 3.169, 10.049], [4.503, 4.161, 13.207], [1.538, 4.452, 10.973], [7.268, 7.373, 6.04], [4.265, 6.544, 6.722], [6.195, 8.696, 12.558], [5.257, 3.793, 6.734], [1.049, 0.831, 7.872], [6.505, 7.315, 11.789], [5.643, 7.14, 6.08], [7.098, 10.354, 5.804], [4.925, 2.484, 10.543], [4.017, 8.486, 10.217], [0.276, 7.023, 7.408], [8.058, 0.771, 10.485], [5.374, 6.397, 12.536], [0.278, 2.881, 9.304], [8.124, 0.929, 5.143], [9.369, 6.984, 11.147], [5.902, 1.358, 17.935], [0.613, 1.424, 22.078], [0.614, 6.679, 22.076], [5.866, 2.577, 22.499], [7.271, 2.39, 15.238], [5.698, 2.796, 16.6], [9.367, 7.829, 22.501], [9.364, 9.264, 20.972], [0.553, 0.501, 18.331], [4.343, 1.882, 15.484], [2.358, 7.827, 22.502], [7.613, 6.68, 22.081], [7.613, 0.175, 20.491], [4.113, 0.175, 20.489], [2.364, 4.013, 20.979], [5.864, 7.828, 22.508], [9.364, 5.386, 22.45], [5.82, 4.099, 18.808], [6.191, 6.552, 18.095], [2.416, 6.065, 12.881], [5.71, 8.264, 17.18], [3.323, 5.454, 14.455], [7.726, 0.121, 18.368], [9.089, 6.29, 17.446], [7.617, 2.901, 20.685], [4.113, 5.426, 20.494], [0.616, 5.418, 20.496], [9.37, 4.238, 18.942], [0.615, 2.892, 20.687], [4.113, 6.677, 22.08], [5.86, 0.137, 22.446], [2.362, 9.262, 20.971], [9.418, 9.456, 18.917], [0.613, 8.142, 20.678], [2.366, 5.384, 22.451], [5.865, 4.017, 20.975], [2.469, 6.718, 15.654], [4.005, 0.341, 18.428], [4.197, 4.334, 16.627], [5.863, 9.265, 20.977], [9.367, 4.015, 20.978], [7.671, 5.176, 18.31], [5.77, 9.485, 18.893], [6.551, 4.291, 11.533], [2.122, 3.23, 16.562], [4.146, 9.682, 16.806], [2.361, 2.574, 22.507], [7.262, 4.223, 16.57], [4.114, 2.9, 20.69], [0.644, 4.55, 16.641], [2.377, 4.525, 18.681], [4.268, 5.454, 18.353], [6.104, 10.244, 14.584], [9.362, 0.134, 22.445], [4.114, 8.148, 20.692], [0.613, 0.168, 20.493], [2.347, 3.829, 14.716], [3.865, 7.314, 17.803], [7.612, 5.427, 20.497], [2.379, 9.602, 18.819], [0.693, 0.092, 14.942], [9.364, 2.576, 22.504], [5.862, 5.386, 22.449], [0.533, 9.692, 16.852], [7.614, 1.431, 22.074], [2.316, 8.316, 16.801], [7.613, 8.149, 20.69], [2.362, 0.132, 22.443], [4.112, 1.427, 22.075], [0.45, 5.48, 18.364], [0.923, 7.314, 17.899], [2.316, 9.518, 15.025], [7.528, 0.887, 13.745], [6.256, 1.917, 12.658], [7.83, 8.084, 14.421], [7.939, 3.613, 15.435], [9.974, 7.773, 15.274], [5.398, 7.817, 15.172], [4.095, -0.079, 14.879], [9.279, 9.971, 14.548], [9.616, 8.22, 17.308], [8.89, 4.22, 14.798], [9.046, 8.602, 14.722], [2.48, 1.658, 18.13], [4.509, 2.256, 13.489], [9.851, 5.75, 15.468], [10.206, 10.162, 11.6], [7.588, 9.125, 17.058], [9.267, 1.337, 18.057]]}, "run_times": ["melt and quench of 2 cells with the learned potential PET-MAD, 64 runs (161 atoms): 2,740 to 5,607 s each on 4 vCPUs (AMD EPYC, Intel Xeon).", "r²SCAN relaxation, 128 runs (161 atoms): 110 to 922 s each on 16 vCPUs (AMD EPYC, Intel Xeon).", "HSE06 single point, 4 runs (161 atoms): 529 to 701 s each on 16 vCPUs (AMD EPYC, Intel Xeon)."]}